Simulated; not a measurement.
{"formula": "UB12", "space_group": "Fm-3m", "property": "electric field gradients and quadrupole couplings", "method": {"name": "r²SCAN", "program": "dft", "known_error": "In our tests on 74 crystals, none a known magnet or with a U, 83 quadrupole couplings lay typically 10% from the measured ones, but small ones can be far off, and in four salts with nearly degenerate d orbitals Fe's Mössbauer splittings were mostly 1.6 to 3 times too large."}, "notes": ["The gradients are for atoms at rest. Vzz is the tensor's principal value of largest size. A coupling is the size of eQVzz/h, for the isotope's tabulated quadrupole moment Q (Stone, IAEA, INDC(NDS)-0833, 2021).", "Spin–orbit coupling is left out, which can move the gradients at and beside U. In our tests it moved some heavy elements' by next to nothing, and Bi's in Bi₂Se₃ by over half.", "The gradients are those of the magnetic state, whose order, uneven filling of the orbitals or slight distortion can give a site a gradient or an asymmetry that the structure's symmetry forbids. Where it makes a site's atoms differ, the largest is given. An NQR line leaves out the hyperfine field of that order, which would split it.", "The remaining notes are on the crystal's structure and ground state.", "A partly filled 5f shell has several states in r²SCAN, and a calculation can end in one that is up to 0.1 eV per atom above the lowest, with another gap and another ranking of the magnetic orders. In our tests, r²SCAN's volumes for metals with moments on uranium ran from 4% too small to 7% too large.", "DFT can miss strong correlation in the 5f bands of uranium, so the real states at the Fermi level may be quite different."], "caution": "Some of these results are doubtful; see the notes after them.", "values": {"sites": {"U": {"Vzz_1e21_V_per_m2": null}, "B": {"Vzz_1e21_V_per_m2": -0.79, "asymmetry": 0.94, "Vzz_axis": "along ⟨110⟩ (towards a neighbouring B)", "isotope": "11B", "quadrupole_coupling_size_MHz": 0.774, "highest_NQR_line_MHz": 0.44}}}, "structure": {"cell": {"a": 7.449}, "sites": [["U", "4a", 0, 0, 0], ["B", "48i", 0.5, 0.1696, 0.1696]], "relaxed_in": "r²SCAN", "starting_structure": "a measured one from the Crystallography Open Database"}, "ground_state": {"method": "r²SCAN", "program": "dft", "energy_above_hull_meV_per_atom": 0, "magnetic_order": "antiferromagnetic"}, "notes_on_the_results": {"notes": ["In 10²¹ V/m², Vzz comes out as −3.37 (asymmetry 0.00) at U. That isn't given as a value, since the f shell may be partly filled, and this calculation can't be relied on for which of its orbitals are filled.", "By Löwdin's projections, B's p orbital along the axis of Vzz holds 0.85 electrons, and the two across it 0.75 each on average. These counts move charge from anions to cations, so they compare only between sites with like neighbours, and to about 0.03 electron. In our tests an imbalance of under 0.2 electron followed the gradient poorly.", "Where the asymmetry is near 1, Vzz's sign and axis say little.", "The remaining notes are on the crystal's structure and ground state.", "The ground state's moments on uranium are the spins alone, without the orbital moments that spin–orbit coupling brings. The real moments on uranium, and their order, may be quite different, and in many such metals they vanish.", "Only some starts reach its moments, and DFT often gives such a metal moments that the real one lacks, so this one's may not be real.", "Spin–orbit coupling takes the ground state's density of states at the Fermi level from 0.24 to 0.30 per eV per atom.", "Spin–orbit coupling takes the ground state's largest spin moment from 0.92 to 0.44 μB."]}, "run_times": {"this_property": ["r²SCAN single point with electric field gradients, 2 runs (26 atoms, spin-polarised): 23 s (256 k-points) and 44 s (500 k-points) on 16 vCPUs (AMD EPYC).", "r²SCAN single point (26 atoms, 512 k-points, spin-polarised): 25 s on 16 vCPUs (AMD EPYC).", "Together these used 25 vCPU-minutes."]}}